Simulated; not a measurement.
{"formula": "FrAgH2", "space_group": "Fd-3m", "property": "spin–orbit splittings at the band edges", "method": {"name": "r²SCAN with spin–orbit coupling", "program": "dft", "known_error": "In our tests on 11 semiconductors with no atom heavier than tellurium, r²SCAN's split-off energies were typically 5% under the measured ones (in Carrier and Wei, arXiv:cond-mat/0403409), while its gaps are usually too narrow, and its spin splittings have had only one test against measurement (Sakano et al., arXiv:1205.3005)."}, "notes": ["The bands, and so the gap, were made self-consistent with spin–orbit coupling, with no atom moved.", "The crystal has an inversion, which with time reversal keeps every level twofold, so no band's spins are split.", "Coordinates of k are in the reciprocal axes of the conventional cell.", "The remaining notes are on the crystal's structure and ground state.", "Nearly all the compounds of Fr from which the hull is built are copies of like elements' compounds, so a missing competing phase is likelier than usual.", "The gap in r²SCAN is typically 20 to 30% too narrow, by our tests."], "values": {"r²SCAN_gap_without_the_coupling_eV": 2.52, "r²SCAN_gap_with_the_coupling_eV": 2.45, "valence_top_at": "near k = (0.51, 0, 0)", "conduction_bottom_at": "Γ", "valence_spin_splitting_meV": 0, "valence_spin_splitting_coefficient_α_eV_Å": 0, "conduction_spin_splitting_meV": 0, "conduction_spin_splitting_coefficient_α_eV_Å": 0}, "structure": {"origin_choice": 2, "cell": {"a": 8.682}, "sites": [["Fr", "8a", 0.125, 0.125, 0.125], ["Ag", "8b", 0.375, 0.375, 0.375], ["H", "16d", 0.5, 0.5, 0.5]], "relaxed_in": "r²SCAN", "starting_structure": "a guess, made by putting other elements into another crystal's structure, with its cell estimated from like compounds, by learned potentials and a fit to DFT's volumes"}, "ground_state": {"method": "r²SCAN", "program": "dft", "energy_above_hull_meV_per_atom": 11, "magnetic_order": "none"}, "notes_on_the_results": {"notes": ["Without the coupling, neither edge is a threefold level that lies clear of the other bands, so no split-off energy is given.", "The remaining notes are on the crystal's structure and ground state.", "The crystal's relaxation began in space group I4_1/amd with 8 atoms in the primitive cell, and ended within 0.03 Å of the higher symmetry of space group Fd-3m."]}, "run_times": {"this_property": ["r²SCAN+SOC single point with band energies (8 atoms, 75 k-points, with a search for the band edges over many further k-points): 48 s on 16 vCPUs (Intel Xeon)."]}}